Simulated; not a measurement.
{"formula": "Sc3SbSe2", "space_group": "C2/c", "property": "orbital make-up of the electronic states", "method": {"name": "r²SCAN, with Löwdin's projections of the states", "program": "our DFT code", "known_error": "In our tests on 61 crystals, our DFT code and VASP agreed within 0.05 eV on a centre and 1 point on a share nine times in ten, but another choice of orbitals often changes a share by 10 to 60% of itself, and typically moves a centre by 0.1 eV, or by 0.3 for an early metal's d and 0.7 for a metal's p."}, "notes": ["Our DFT code projects the states on free atoms' orbitals, made orthogonal by Löwdin's method, and our own script averages over energy, so counts and shares are approximate.", "A shell's centre is the mean energy of the middle 80% of its filled states, over all its element's atoms, and its marks are the means around their 10% and 90% points. Its count includes its share of the bonds, so a formally empty shell has one too.", "Energies are from the Fermi level, and states are counted down to −17 eV. A shell may have gaps between its marks, so its centre is a mean and needn't be a level. Weight in a distant band can pull a mark far out, and the centre too.", "Densities of states are of both spins, and are converged to about 5%, except beside narrow peaks and in dips. Those at the Fermi level are averaged over about 0.1 eV, so beside a steep edge they take in its tail.", "The rest of the states lies in shells that aren't named, such as most elements' outer s, or in no orbital, as between the atoms. Most metals' empty p shells aren't projected on, so their neighbours' counts and shares take in part of that weight.", "The d shell of Sc is wide enough to take in part of the neighbours' states, so its weight in the filled states and at the Fermi level can be too high.", "These states are calculated without spin–orbit coupling, which would split Sb 5p and Se 4p."], "structure": {"cell": {"a": 6.871, "b": 11.901, "c": 6.866, "beta": 109.44}, "sites": [["Sc", "4c", 0.25, 0.25, 0], ["Sc", "8f", 0.2337, 0.0888, 0.4966], ["Sb", "4e", 0, 0.5791, 0.25], ["Se", "4e", 0, 0.2537, 0.25], ["Se", "4e", 0, 0.9161, 0.25]], "relaxed_in": "r²SCAN", "starting_structure": "a calculated one from the Alexandria database"}, "values": {"filled_shells": {"Sc 3d": {"electrons_per_atom": 1.9, "centre_eV": -3.1, "lower_mark_eV": null, "upper_mark_eV": -0.2}, "Sb 5s": {"electrons_per_atom": 1.6, "centre_eV": -10.28, "lower_mark_eV": -10.6, "upper_mark_eV": -8.6}, "Sb 5p": {"electrons_per_atom": 4.1, "centre_eV": -3.19, "lower_mark_eV": -5.6, "upper_mark_eV": -2.1}, "Se 4p": {"electrons_per_atom": 4.8, "centre_eV": -5.14, "lower_mark_eV": -6.2, "upper_mark_eV": -3.8}}, "states_at_the_fermi_level_per_eV_per_atom": 0.52, "mean_states_per_eV_per_atom_in_ranges_from_the_fermi_level": {"−1.5 to 0 eV": 0.23, "−0.3 to 0 eV": 0.46, "0 to 0.3 eV": 0.57, "0 to 1.5 eV": 1.32}, "shares_at_the_fermi_level_percent": {"Sc 3d": 87, "Sb 5p": 4, "Se 4p": 3, "the rest": 6}, "states_at_the_fermi_level_per_eV_per_atom_of_its_element": {"Sc 3d": 0.9, "Sb 5s": 0.005, "Sb 5p": 0.11, "Se 4p": 0.053}}, "ground_state": {"method": "r²SCAN", "program": "our DFT code", "energy_above_hull_meV_per_atom": 42, "magnetic_order": "none"}, "notes_on_the_results": {"notes": ["Part of Sc 3d lies far down, among the s bands, which pull its lower mark down to −8.0 eV, so that isn't given as a value.", "Within 1.5 eV of the Fermi level the density of states, per eV and atom and averaged over about 0.1 eV, is highest (2.67) at the upper end of that range. Within 1.5 eV of the Fermi level it is lowest (0.042) at the lower end of that range."]}, "run_times": {"this_property": ["Our DFT code, r²SCAN single point with density of states (12 atoms, 6×6×6 k-mesh, 1,440-point k-mesh for the density of states): 47 s on 16 vCPUs (AMD EPYC)."]}}